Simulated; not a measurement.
{"property": "capture of carriers at a defect's level", "host": "α-quartz SiO₂", "formula": "SiO2", "space_group": "P3_221", "defect": "Mg on a site of Si next to S on a site of O", "symbol": "Mg_Si–S_O", "level": "(+3/+2)", "series": ["Capture at the levels of Mg_Si–S_O in α-quartz SiO₂", "Capture at the (+3/+2) level of Mg_Si in α-quartz SiO₂, alone and with a neighbouring defect", "Capture at the (+3/+2) level of S_O in α-quartz SiO₂, alone and with a neighbouring defect"], "method": "Every value is calculated by DFT, and not measured, in our plane-wave PAW DFT code. Each is under its method's name: the screened hybrid HSE06; DD-r²SCAN, which is r²SCAN with a share of 1/ε∞ = 0.417 of unscreened exact exchange; the middle-range hybrid HISS; or plain r²SCAN, whose gap is too narrow. The cell has 144 sites, on r²SCAN's lattice, with one mean-value k-point and smooth cutoffs centred on 510 eV (HSE06 and HISS) and 540 eV (DD-r²SCAN and r²SCAN). Each charge's start came from a search of many sites, shapes and spins in r²SCAN and HSE06, on an earlier build. HSE06 relaxed those starts. To find two states that a downhill path joins, one charge's structure is then given the other charge and relaxed. Each method relaxed both states at those spins, and followed each along the line through the minima, with closed shells kept unpolarised. Lower electronic states were searched for at both minima's structures, and not at the other points. The points take a looser SCF tolerance than the default, which moved a test's energy by under 0.2 meV. Where the carrier leaves its orbital on the defect, the difference of the two curves is extended as a straight line. Levels have Kumagai and Oba's correction (Phys. Rev. B 89, 195205), and count from that method's own band edges. The ions beyond the cell are added, as a second vibration that a point charge displaces, to the relaxation energies, Huang–Rhys factors, light, barriers and cross-sections. Cross-sections follow Alkauskas, Yan and Van de Walle (Phys. Rev. B 90, 075202), on each method's anharmonic curves. All take HSE06's electron–phonon coupling with the bands within 26 meV of the edge, uncorrected for the cell's charge, and a point charge's Sommerfeld factor at HSE06's harmonic mean mass. That analysis is by our own code. There is no spin–orbit coupling, dispersion term, vibrational entropy or narrowing of the gap by vibrations.", "lab_check": {"result": "This kind missed most of the marks that were set before it was compared with measurements. Only its levels passed. The figures are HSE06's, mostly for Si, Ge and GaN, and no gate oxide or silicon nitride was checked.", "levels": "Passed in HSE06 and DD-r²SCAN, and missed in the other two. 55 of 57 were found, and missed by 0.13 eV on average (10% of the gap), and by up to 0.67. DD-r²SCAN's missed by 0.13, HISS's by 0.18 and r²SCAN's by 0.28. Differences within a host missed by 0.14 eV, which is 90% of their mean size, though those over 0.2 eV had the right sign in 93% of pairs. The only three in oxides (Ga₂O₃ and ZnO) were all about 0.4 eV too shallow (34 to 71% of their depth). HSE06's gaps of GaN and AlN are 8% too narrow, and the other hybrids' 5 to 16% too wide. Oxides' gaps may be further off.", "relaxation_energies": "Missed. 20 were too large by 0.17 eV on average (53% of the measured mean), as an offset and not a factor, and the other hybrids' were larger still. In GaN about 0.07 eV of that comes from how the measured ones are defined. Changes within a host were good to 28%, and those over 0.1 eV had the right sign in 96% of pairs. Ten phonon energies were 37% too low, largely as they leave out the ions beyond the cell.", "light": "Missed. All 16 energies were too low, by 0.45 eV on average (17%; DD-r²SCAN's missed by 12% and HISS's by 11%) and by up to 1.3 in ZnO, though changes over 0.2 eV within a host all had the right sign. Ten widths in GaN were within 11% on average, but their order was unreliable.", "cross_sections": "Missed badly. 30 of 44 got a value. The 16 that release under three times their relaxation energy were off by a median factor of 10, and by up to 10⁵. The other 14 were off by a median factor of about 6,000, and by up to 10¹⁰ or more, nearly all too low, as were all 7 at attractive centres.", "barriers": "Missed. The cross-sections' own had a value for only 11, which missed by 0.02 eV on average, or as much as their size. Of the 16 classical barriers on the curves, 8 were under 0.1 eV, and the rest were 0.12 to 2.3 eV. So a high barrier or a small cross-section here doesn't show that the real capture is slow."}, "known_error": "A random sample, of 69 levels of 25 defects, was repeated in HSE06 in a cell about twice as large, at one k-point. In gaps over 2 eV the levels moved by 0.3% of the gap on average, the relaxation energies by 1.5% of their mean and the barriers by 5% of theirs. In narrower gaps those were 1.3%, 7% and 27%, the last mostly in a few cases. Cross-sections typically moved under twofold, but at worst by over 10⁵ (in Ge). By the later, fuller set of those repeats, about one in nine distances between the minima, and one in seven Huang–Rhys factors, moved by 10% or more. Searching 26 crossings in all coordinates changed their barriers by about 20% of their mean, and lowered 5 by over 0.1 eV. In a small cell, VASP's HSE06 repeated 172 sums of the two relaxation energies to 0.3% of their mean in the wider gaps, and to 0.5% in the narrower. In one more it ended in another electronic state, and was 55% higher. A barrier that rests on an extended curve is rough. Searching 61 defects again, with three times the random moves, found a lower state at 7 of their 183 stable charges (4%).", "definitions": "Q is the mass-weighted distance along the straight line from the higher charge's minimum (x = 0) to the lower's (x = 1). A charge's relaxation energy is its energy at the other's structure above its own minimum. Its phonon energy is from the cell's curvature along Q about that minimum, and its Huang–Rhys factor counts the phonons in its relaxation. A barrier on the curves is the least classical energy at which the two states meet, with the carrier at its band's edge. Tunnelling or a crossing off the line can make a real activation energy far lower, and a repulsive centre's field adds to it. Marcus's is (released − λ)²/4λ, for the mean relaxation energy λ, where the two are within twofold. A capture is inverted if it releases more than the final charge's relaxation energy. Light's energies are vertical ones, between the level and that band's edge. They're given where they lie in the gap and both charges keep the carrier on the defect, and don't show that it glows. A width is at half height, for a Gaussian. It takes one vibration along the line for all those in the cell, and so is narrower than they would give wherever soft and stiff ones both take part. A cross-section is for direct capture by many phonons alone, into one final structure, and is the coefficient over √(3kT/m), with the density-of-states mass. It leaves out capture through excited or hydrogen-like states, other vibrations, Auger capture and light, so a real one can be far larger. The carrier is taken to be in its band, though many oxides trap holes by themselves. A host's atom between the sites, with an empty site beside it, has sometimes just swung aside by about 1 Å, with its bonds whole. A small v is a vacancy.", "notes_with_values_in_HSE06_unless_they_name_another_method": ["Some of these results are doubtful; see the notes after them."], "band_gap_eV": {"HSE06": 7.82, "DD-r²SCAN": 10.58, "HISS": 8.97, "r²SCAN": 6.61}, "level_above_valence_band_eV": {"HSE06": 0.73, "DD-r²SCAN": 2.5, "HISS": 1.4, "r²SCAN": -0.09}, "distance_between_the_minima_u½Å": {"HSE06": 8.47, "DD-r²SCAN": 8.83, "HISS": 8.66, "r²SCAN": 8.13}, "longest_move_of_an_atom_Å": {"HSE06": 0.78, "DD-r²SCAN": 0.79, "HISS": 0.78, "r²SCAN": 0.77}, "part_of_each_relaxation_energy_from_ions_beyond_the_cell_eV": 0.33, "states": [{"charge": 3, "net_spin_μB": 1, "structure_in_HSE06": "One Mg lies between the sites, with 4 O at 1.89 to 2.06 Å and 1 Si at 2.63 Å. One S lies 0.81 Å from a 4-fold site of Si, with 2 O at 1.53 to 1.56 Å. A 2-fold site of O is empty, 4.03 Å from the Mg and 1.30 Å from the S. Those two atoms are 3.30 Å apart.", "relaxation_is_a_rough_one_from_an_extended_curve_in": "r²SCAN", "relaxation_energy_eV": {"HSE06": 2.05, "DD-r²SCAN": 2.38, "HISS": 2.31, "r²SCAN": 1.84}, "phonon_energy_meV": {"HSE06": 17, "DD-r²SCAN": 17, "HISS": 17, "r²SCAN": 17}, "Huang_Rhys_factor": {"HSE06": 100.0, "DD-r²SCAN": 120.0, "HISS": 120.0, "r²SCAN": 90.0}}, {"charge": 2, "net_spin_μB": 0, "structure_in_HSE06": "One Mg lies between the sites, with 4 O at 1.87 to 2.11 Å and 1 Si at 2.62 Å. One S lies between the sites, with 2 O at 1.59 to 1.60 Å and 1 Si at 2.47 Å. A 4-fold site of Si is empty, 2.33 Å from the Mg and 1.37 Å from the S. A 2-fold site of O is empty, 3.80 Å from the Mg and 1.09 Å from the S. The two empty sites are 1.62 Å apart. Those two atoms are 3.67 Å apart.", "relaxation_energy_eV": {"HSE06": 2.45, "DD-r²SCAN": 2.42, "HISS": 2.47, "r²SCAN": 2.37}, "phonon_energy_meV": {"HSE06": 24, "DD-r²SCAN": 24, "HISS": 25, "r²SCAN": 24}, "Huang_Rhys_factor": {"HSE06": 89.0, "DD-r²SCAN": 89.0, "HISS": 90.0, "r²SCAN": 87.0}}], "electron_capture": {"reaction": "Mg_Si–S_O(+3) + e⁻ → Mg_Si–S_O(+2)", "centre": "attractive", "energy_released_eV": {"HSE06": 7.09, "DD-r²SCAN": 8.09, "HISS": 7.57, "r²SCAN": 6.69}, "barrier_rests_on_an_extended_curve_in": "HSE06, DD-r²SCAN and HISS", "barrier_on_the_curves_eV": {"HSE06": "over 2.5", "DD-r²SCAN": "over 2.5", "HISS": "over 2.5", "r²SCAN": "not found, as the level stops moving"}, "Marcus's_barrier_eV": {"HSE06": "over 2.5", "DD-r²SCAN": "over 2.5", "HISS": "over 2.5", "r²SCAN": "over 2.5"}, "emitted_light_eV": {"HSE06": 4.64, "DD-r²SCAN": 5.67, "HISS": 5.1, "r²SCAN": 4.33}, "its_width_at_0_K_eV": {"HSE06": 0.57, "DD-r²SCAN": 0.56, "HISS": 0.56, "r²SCAN": 0.57}, "absorbed_light_that_frees_the_carrier_eV": {"DD-r²SCAN": 10.46}, "doubts_on_the_cross_section": "An attractive centre often captures much faster through its hydrogen-like states.", "direct_multiphonon_cross_section_at_300_K_cm²": {"HSE06": "under 1e-24", "DD-r²SCAN": "under 1e-24", "HISS": "under 1e-24"}, "in_HSE06": {"coupling_eV_per_u½Å": 0.026, "coupling_taken_at": "Mg_Si–S_O(+2)", "Sommerfeld_factor_at_300_K": 76.0}}, "hole_capture": {"reaction": "Mg_Si–S_O(+2) + h⁺ → Mg_Si–S_O(+3)", "centre": "repulsive", "energy_released_eV": {"HSE06": 0.73, "DD-r²SCAN": 2.5, "HISS": 1.4, "r²SCAN": -0.09}, "barrier_on_the_curves_eV": {"DD-r²SCAN": 0.0}, "Marcus's_barrier_eV": {"HSE06": 0.26, "DD-r²SCAN": 0.0, "HISS": 0.1, "r²SCAN": 0.57}, "emitted_light_eV": {"DD-r²SCAN": 0.12}, "absorbed_light_that_frees_the_carrier_eV": {"HSE06": 3.18, "DD-r²SCAN": 4.91, "HISS": 3.87, "r²SCAN": 2.28}, "doubts_on_the_cross_section": "The coupling along the line is very weak, as it is where symmetry forbids it, so other vibrations, or a band just past the edge, may carry the capture. A point charge overstates the repulsion of so heavy or weakly screened a carrier.", "direct_multiphonon_cross_section_at_300_K_cm²": {"HSE06": "under 1e-24", "DD-r²SCAN": "under 1e-24", "HISS": "under 1e-24", "r²SCAN": "under 1e-24"}, "in_HSE06": {"coupling_eV_per_u½Å": 0.0031, "coupling_taken_at": "Mg_Si–S_O(+3)", "Sommerfeld_factor_at_300_K": 9.7e-17}}, "agreement_between_methods": {"the_level_lies": {"in the gap's lower half": "HSE06, DD-r²SCAN and HISS", "outside the gap": "r²SCAN"}, "the_lower_barrier_on_the_curves_is": {"the hole's": "HSE06, DD-r²SCAN and HISS"}, "the_electron's_capture_is": {"inverted": "HSE06, DD-r²SCAN, HISS and r²SCAN"}, "the_hole's_capture_is": {"not inverted": "HSE06, HISS and r²SCAN", "inverted": "DD-r²SCAN"}, "range_of_λ_among_the_hybrids_as_percent_of_its_mean": 6}, "atoms_in_HSE06": {"orbital_that_takes_the_carrier": "By Löwdin's projections at x = 0.43 and one k-point, which can make like atoms differ, it has 63% on S1 (mostly p), 10% on O2 (mostly p), 10% on O1 (mostly p) and 6% on O3 (mostly p), and 0% on the half of the atoms that is furthest from the defect.", "bonds_and_near_distances_that_change_most_Å_from_+3_to_+2": ["Si1–S1 3.481 → 2.472", "O1–S1 1.530 → 1.586", "O8–Si1 1.557 → 1.606", "O6–Mg1 2.058 → 2.105", "O4–Mg1 2.005 → 2.048", "Si1–O7 1.537 → 1.580"], "columns": "atom | place at x = 0, in Å from the defect's middle | move to x = 1, in Å | moments at x = 0 and 1, in μB | Bader charges likewise", "nearest_atoms": ["Mg1 | 0.98 1.65 -1.47 | -0.07 -0.09 0.22 | 0.01 0.00 | 1.77 1.77", "S1 | 0.00 -0.94 0.33 | -0.20 -0.40 0.38 | 0.61 0.00 | 1.97 1.32", "O1 | 0.10 -1.39 -1.13 | -0.22 -0.06 0.25 | 0.10 0.00 | -1.45 -1.43", "O2 | 1.31 -0.14 0.61 | -0.43 -0.05 0.39 | 0.10 0.00 | -1.45 -1.45", "O3 | -0.65 1.15 -0.66 | -0.15 0.10 0.09 | 0.10 0.00 | -1.57 -1.64", "O4 | 2.57 2.83 -1.14 | -0.03 -0.03 0.09 | 0.00 0.00 | -1.69 -1.70", "O5 | 2.54 0.73 -2.42 | -0.08 0.04 0.04 | 0.00 0.00 | -1.69 -1.69", "O6 | -0.41 2.43 -2.77 | 0.09 -0.05 0.02 | 0.01 0.00 | -1.70 -1.70", "Si1 | -3.00 -0.32 1.98 | 0.65 -0.18 -0.39 | 0.00 0.00 | 3.28 3.18", "O7 | -2.27 0.68 2.90 | 0.23 -0.04 -0.26 | 0.00 0.00 | -1.66 -1.66", "O8 | -3.13 -1.80 2.46 | 0.36 -0.04 -0.08 | 0.00 0.00 | -1.65 -1.66"]}, "curves_in_HSE06": {"columns": "x | Q in u½Å | the cell's energy in eV above its own minimum, of Mg_Si–S_O(+3) | of Mg_Si–S_O(+2). Brackets mark a point that the curve leaves out, as one charge's electrons are changing their state there or before it, and a dash one that wasn't obtained.", "points": ["-0.82 | -6.95 | 2.626 | (6.307)", "-0.63 | -5.35 | 1.430 | 5.035", "-0.44 | -3.74 | 0.635 | 3.968", "-0.25 | -2.11 | 0.182 | 3.038", "0.00 | 0.00 | 0.000 | 2.117", "0.14 | 1.21 | 0.048 | 1.697", "0.29 | 2.42 | 0.177 | 1.315", "0.43 | 3.63 | 0.370 | 0.953", "0.57 | 4.84 | 0.617 | 0.613", "0.71 | 6.05 | 0.919 | 0.312", "0.86 | 7.26 | 1.287 | 0.089", "1.00 | 8.47 | 1.722 | 0.000", "1.18 | 10.04 | (2.254) | 0.202", "1.31 | 11.10 | – | 0.634", "1.44 | 12.22 | – | 1.433", "1.57 | 13.32 | – | 2.631"]}, "host_crystal": {"primitive_cell_Å": ["4.9192 0.0000 0.0000", "-2.4596 4.2602 0.0000", "0.0000 0.0000 5.4160"], "supercell_matrix": [[-2, 1, 0], [-2, -3, 0], [2, 1, 2]], "nearest_image_Å": 13, "means_over_directions_in_r²SCAN": {"optical_permittivity": 2.4, "static_permittivity": 4.5, "mean_longitudinal_optical_phonon_meV": 124}, "masses_of_one_band_and_valley_in_HSE06": {"electron": {"density_of_states": 0.49, "harmonic_mean": 0.49}, "hole": {"density_of_states": 4.2, "harmonic_mean": 3.0}}}, "notes_on_the_results": {"notes_with_values_in_HSE06_unless_they_name_another_method": ["In Mg_Si–S_O(+3), Mg has left its site.", "The search for starts, in HSE06 or r²SCAN, met a state well under its own lowest Mg_Si–S_O(+3), at this charge or another, in which the host had rearranged further or another defect had formed. That state wasn't taken as a start.", "In Mg_Si–S_O(+2), Mg has left its site.", "In Mg_Si–S_O(+2), S has left its site.", "In HSE06, DD-r²SCAN, HISS and r²SCAN the charge correction of Mg_Si–S_O(+3) is large or fits poorly, so the level is less sure.", "In HSE06, DD-r²SCAN, HISS and r²SCAN an atom moves by over 0.6 Å, so one straight vibration describes the change only roughly.", "In r²SCAN the level lies outside the gap, so one of the two charges would give up its carrier to a band.", "In r²SCAN the level stops moving along the line before it reaches the conduction band. An excited state, which an extended curve may follow, or other motions could still take it there, so this doesn't show that electrons are captured slowly.", "A level that involves a strongly relaxed state can depend on the cell. "]}, "run_times": ["HSE06 relaxation and search for lower electronic states in our DFT code, 3 runs (144 atoms): 17 to 26 s each on one H100.", "HSE06 in our DFT code: both charges' relaxations, the points of both curves, and the searches for lower electronic states (144 atoms): 144 s on one H100.", "HSE06 relaxation of the perfect supercell, and band edges in the primitive cell, in our DFT code (144 atoms): 15 s on one H200.", "HSE06 electron–phonon couplings with the band edges in our DFT code (144 atoms): 124 s on one H100.", "DD-r²SCAN in our DFT code: both charges' relaxations, the points of both curves, and the searches for lower electronic states (144 atoms): 211 s on one H100.", "DD-r²SCAN relaxation of the perfect supercell, and band edges in the primitive cell, in our DFT code (144 atoms): 14 s on one H200.", "HISS in our DFT code: both charges' relaxations, the points of both curves, and the searches for lower electronic states (144 atoms): 256 s on one H100.", "HISS relaxation of the perfect supercell, and band edges in the primitive cell, in our DFT code (144 atoms): 24 s on one H200.", "r²SCAN in our DFT code: both charges' relaxations, the points of both curves, and the searches for lower electronic states (144 atoms): 742 s on 32 vCPUs (AMD EPYC 9755).", "r²SCAN relaxation of the perfect supercell, and band edges in the primitive cell, in our DFT code (144 atoms): 10 s on 32 vCPUs (AMD EPYC)."]}